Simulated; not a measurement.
{"molecule": "Y(OAc)3", "what": "How tris(acetato)yttrium ionises, takes up an electron and breaks into ions, in the gas", "formula": "C6H9O6Y", "ligands": {"OAc": "acetato"}, "about": "Each species is calculated as one molecule in vacuum, in its lowest form found. Molecules are chosen to fill series, and some have never been made.", "series": ["The ions of M(OAc)3, in the gas", "The ions of YX3, in the gas", "Ions by the loss of OAc from M(OAc)3, in the gas", "Ions by the loss of X from YX3, in the gas"], "method": {"program": "PySCF 2.15.1, with density fitting. Our own code converges most of its orbitals, by direct minimisation, moves the atoms, and does some of its sums in a faster order.", "structures": "Relaxed in ωB97X-D3(BJ) and def2-TZVP (def2-SVP on C and H past 12 atoms), with core potentials beyond Kr, and with diffuse s and p functions for an anion. Differences of its forces gave the harmonic vibrations. Hirshfeld's charges and spins rest on spherical, spin-restricted Hartree–Fock atoms in their ground configurations, with fractional fillings.", "search": "A neutral's shapes, conformers and spins were searched with the learned potential OrbMol-v2, and then with DFT. Each ion was relaxed in its likely spins, first in def2-SVP, from the neutral's structure, from forms that the potential proposed and, with up to 8 atoms, from stretched and bent ones. It's the lowest form that any start reached, even if its bonds changed. Other isomers weren't searched for, and may lie lower.", "energies": "Differences of single points on those structures, with all electrons and scalar relativity (X2C), in x2c-TZVPPall with diffuse s, p and d functions (on H, x2c-TZVPall with a diffuse s). Each electronic state is the lowest found in ωB97X-D3(BJ), and the other methods start from it. Open shells are unrestricted, and so is a singlet where that was found to lower it. The main method is ωB97M-V, whose VV10 term is added after convergence, and B2GP-PLYP is a double hybrid. Each species has the spin that is lowest in ωB97M-V, unless all three other functionals put another lower. PBE0, and r²SCAN more so, tend to spread a hole or an extra electron too widely, which makes such ions too stable. An anion counts only if it holds its electron, in ωB97M-V and at its own structure, since the energy of one that doesn't depends on the basis.", "shared_terms": "Every method's value includes the same spin–orbit shift, from two-component X2C with Boettger's screening, in a split-valence basis, with 30% exact and 70% non-collinear Slater exchange, whose spin part is scaled where a transition metal's spin would otherwise change. In tests that scaling itself lowered a state by up to 0.14 eV (2% of an ionisation energy), and which states had it isn't recorded. The shift can also miss much of a degenerate level's lowering, which matters most in small radicals of heavy metals. Adiabatic values and thresholds are for 0 K, with the same unscaled zero-point energies. Vertical ones have none. An affinity is positive where the anion lies below the neutral.", "neutrals_whose_search_was_refined_in_PBE0-D3(BJ)_in_dft": ["Y(OAc)3", "Y(OAc)2", "OAc"]}, "checks_against_measurements": ["On 24 measured vertical ionisation energies of transition metals' compounds (d⁰ and d¹⁰ halides and oxides, metallocenes and two carbonyls), ωB97M-V is off by a mean of 0.22 eV (2.3%), which passes the limit of 5% that was set beforehand, as do its trends. It had no case like this one, so this counts as unchecked.", "On 23 measured adiabatic ionisation energies of transition metals' compounds (small oxides, carbonyls, Cp compounds and three monofluorides), ωB97M-V is off by a mean of 0.22 eV (2.9%), which passes the limit of 5% that was set beforehand, as do its trends. It had no case like this one, so this counts as unchecked.", "On 36 measured adiabatic electron affinities of transition metals' compounds (mostly oxides and carbonyls, with only two halides), ωB97M-V is off by a mean of 0.20 eV (9.8%), which passes the limit of 12% that was set beforehand, as do its trends. It had no case like this one, so this counts as unchecked.", "On 14 measured vertical detachment energies (two thirds of them of metal halides' closed-shell anions), ωB97M-V is off by a mean of 0.13 eV (2.7%), but that is too few to judge. It gave no value for 1 more. Its mean signed error is -2.0%, and its largest is 0.22 eV. Its differences between related molecules are 17% off, and 5 of the 5 that are clearly not zero have the right sign. The other methods' mean errors are PBE0-D3(BJ) 11.1% on 14, r²SCAN-D4 15.0% on 14, B2GP-PLYP-D3(BJ) 5.4% on 14, CCSD(T) 1.2% on 14.", "On 16 measured thresholds of dissociative ionisation (of halomethanes, three hydrides and three carbonyls), ωB97M-V is off by a mean of 0.25 eV (2.1%), which passes the limit of 3% that was set beforehand, as do its trends. It had no case like this one, so this counts as unchecked.", "Vertical affinities and the other thresholds have no check of their own."], "check_of_the_search": "120 of these molecules, of up to 25 atoms, were drawn at random and calculated again from other starts, with twice the search. Of 63 main-group ones, 59 kept their ionisation energies and adiabatic affinity within 0.05 eV (about 0.5% of an ionisation energy), and in 1 a value changed by over 0.2 eV or only one search found the ion. Of 57 with a transition metal, 54 kept their ionisation energies and adiabatic affinity within 0.05 eV (about 0.5% of an ionisation energy), and in none a value changed by over 0.2 eV or only one search found the ion.", "check_in_a_second_code": "Psi4 1.11 repeated ωB97M-V's single points for 56 small molecules drawn at random, from its own first guess and with no search for the electronic state. Of 99 adiabatic ionisation energies and affinities, 88 agree within 0.02 eV (about 0.2% of an ionisation energy, or 1% of an affinity), and 9 differ by over 0.1 eV. In 8 of those Psi4's total energies are the higher, as they would be if it stopped in a higher state. The median difference is 0.3 meV. ", "doubts": ["Some of these results are doubtful; see the notes after them."], "ionisation": {"vertical_ionisation_energy": {"eV": {"ωB97M-V": 10.72, "PBE0-D3(BJ)": 9.96, "r²SCAN-D4": 9.33, "B2GP-PLYP-D3(BJ)": 11.04}, "agreement": "They agree on its sign, and span 1.71 eV (16% of ωB97M-V's).", "of_which_eV": {"spin–orbit": 0.0}}, "adiabatic_ionisation_energy": {"eV": {"ωB97M-V": 9.82, "PBE0-D3(BJ)": 9.61, "r²SCAN-D4": 9.43, "B2GP-PLYP-D3(BJ)": 9.85}, "agreement": "They agree on its sign, and span 0.42 eV (4% of ωB97M-V's).", "of_which_eV": {"zero-point": -0.05, "spin–orbit": 0.0}}, "the_ion's_relaxation_from_the_neutral's_structure_in_ωB97M-V_eV": -0.86, "the_orbital_that_is_emptied_in_ωB97M-V": {"percent_on": {"O 2p": 96}, "rms_radius_Å": 2.6, "without_that_electron_it_is_a": "doublet"}}, "attachment": {"adiabatic_electron_affinity": {"eV": {"ωB97M-V": -0.34, "PBE0-D3(BJ)": -0.21, "r²SCAN-D4": -0.11, "B2GP-PLYP-D3(BJ)": -0.23}, "agreement": "They agree on its sign, and span 0.23 eV (68% of ωB97M-V's).", "of_which_eV": {"zero-point": 0.02, "spin–orbit": 0.0}}, "anion's_vertical_detachment_energy": {"eV": {"ωB97M-V": 0.44, "PBE0-D3(BJ)": 0.62, "r²SCAN-D4": 0.63, "B2GP-PLYP-D3(BJ)": 0.59}, "agreement": "They agree on its sign, and span 0.19 eV (43% of ωB97M-V's).", "of_which_eV": {"spin–orbit": 0.0}}, "the_extra_electron's_orbital_in_the_relaxed_anion_in_ωB97M-V": {"percent_on": {"Y 5s": 37, "Y 4d": 22, "beyond the free atoms' filled and partly filled shells": 35}, "rms_radius_Å": 3.0, "without_that_electron_it_is_a": "singlet"}, "notes": ["At the neutral's structure, Y(OAc)3⁻ isn't bound in these calculations, so no vertical affinity is given.", "In ωB97M-V the anion lies above the neutral and a free electron, so it's at best metastable."]}, "breaking": {"a_threshold_is": "The least energy that an electron has to bring, for two parts at rest in their lowest forms. An ion can appear later than that, since no barrier or rate of breaking is calculated, and attachment happens only at the molecule's resonances, which aren't calculated either. A negative threshold means that the step gives out energy. To break a bond into neutrals or an ion pair, an electron usually has to excite the molecule first, which can take several eV more than the energy given. Only the breaks that are listed were calculated, and another, such as one within a ligand or the loss of H2 or HX, may need less.", "breaks": [{"parts": [{"species": "Y(OAc)2", "name": "bis(acetato)yttrium", "spins": {"Y(OAc)2": "doublet", "Y(OAc)2⁺": "singlet", "Y(OAc)2⁻": "singlet"}, "in_ωB97M-V_eV": {"adiabatic ionisation energy": 5.1, "adiabatic electron affinity": 0.42}}, {"species": "OAc", "name": "the neutral radical of the acetato ligand", "spins": {"OAc": "doublet", "OAc⁺": "singlet", "OAc⁻": "singlet"}, "in_ωB97M-V_eV": {"adiabatic ionisation energy, to OAc⁺ (rearranged)": 7.61, "adiabatic electron affinity": 3.23}, "notes": ["OAc⁺ has 1 stretched or broken C–C bond (2.47 Å) and 1 new C–O contact at a bonding distance (1.56 Å).", "In the search's def2-SVP, the lowest form with the neutral's bonds is a triplet 3.3 eV higher, which may not be a minimum."]}], "thresholds": [{"bond dissociation energy at 0 K": "Y(OAc)3 → Y(OAc)2 + OAc", "eV": {"ωB97M-V": 6.26, "PBE0-D3(BJ)": 5.87, "r²SCAN-D4": 5.71, "B2GP-PLYP-D3(BJ)": 6.19}, "agreement": "They agree on its sign, and span 0.55 eV (9% of ωB97M-V's).", "of_which_eV": {"zero-point": -0.11, "spin–orbit": 0.0}}, {"dissociative ionisation": "e⁻ + Y(OAc)3 → Y(OAc)2⁺ + OAc + 2 e⁻", "eV": {"ωB97M-V": 11.37, "PBE0-D3(BJ)": 11.06, "r²SCAN-D4": 10.94, "B2GP-PLYP-D3(BJ)": 11.36}, "agreement": "They agree on its sign, and span 0.43 eV (4% of ωB97M-V's).", "of_which_eV": {"zero-point": -0.1, "spin–orbit": 0.0}, "dissociation_energy_of_Y(OAc)3⁺_into_these_in_ωB97M-V_eV": 1.55}, {"dissociative ionisation": "e⁻ + Y(OAc)3 → Y(OAc)2 + OAc⁺ (rearranged) + 2 e⁻", "eV": {"ωB97M-V": 13.87, "PBE0-D3(BJ)": 13.75, "r²SCAN-D4": 13.73, "B2GP-PLYP-D3(BJ)": 13.81}, "agreement": "They agree on its sign, and span 0.14 eV (1% of ωB97M-V's).", "of_which_eV": {"zero-point": -0.02, "spin–orbit": 0.0}, "dissociation_energy_of_Y(OAc)3⁺_into_these_in_ωB97M-V_eV": 4.05}, {"dissociative attachment": "e⁻ + Y(OAc)3 → Y(OAc)2⁻ + OAc", "eV": {"ωB97M-V": 5.84, "PBE0-D3(BJ)": 5.56, "r²SCAN-D4": 5.44, "B2GP-PLYP-D3(BJ)": 5.73}, "agreement": "They agree on its sign, and span 0.40 eV (7% of ωB97M-V's).", "of_which_eV": {"zero-point": -0.14, "spin–orbit": 0.0}, "dissociation_energy_of_Y(OAc)3⁻_into_these_in_ωB97M-V_eV": 5.5}, {"dissociative attachment": "e⁻ + Y(OAc)3 → Y(OAc)2 + OAc⁻", "eV": {"ωB97M-V": 3.03, "PBE0-D3(BJ)": 2.86, "r²SCAN-D4": 2.85, "B2GP-PLYP-D3(BJ)": 3.03}, "agreement": "They agree on its sign, and span 0.18 eV (6% of ωB97M-V's).", "of_which_eV": {"zero-point": -0.08, "spin–orbit": 0.0}, "dissociation_energy_of_Y(OAc)3⁻_into_these_in_ωB97M-V_eV": 2.69}, {"ion pair": "e⁻ + Y(OAc)3 → Y(OAc)2⁺ + OAc⁻ + e⁻", "eV": {"ωB97M-V": 8.14, "PBE0-D3(BJ)": 8.04, "r²SCAN-D4": 8.07, "B2GP-PLYP-D3(BJ)": 8.2}, "agreement": "They agree on its sign, and span 0.16 eV (2% of ωB97M-V's).", "of_which_eV": {"zero-point": -0.07, "spin–orbit": 0.0}}]}], "notes": ["In ωB97M-V the lowest dissociative ionisation here is e⁻ + Y(OAc)3 → Y(OAc)2⁺ + OAc + 2 e⁻, at 11.37 eV. It's the lowest in the other methods too.", "In ωB97M-V the lowest dissociative attachment here is e⁻ + Y(OAc)3 → Y(OAc)2 + OAc⁻, at 3.03 eV. It's the lowest in the other methods too."]}, "structures": [{"species": "Y(OAc)3", "spin": "singlet", "in_ωB97X-D3(BJ)": {"parts": [{"part": "Y", "count": 1, "Hirshfeld_charge_e": 0.82}, {"part": "OAc", "count": 3, "distances_Å": {"Y–O": [2.29, 2.291]}, "Hirshfeld_charge_e": -0.27}], "angles_degrees": {"O–Y–O": [57, 101, 109, 145]}, "zero_point_energy_eV": 4.19, "atoms_Å": "Y 0.000 0.000 0.000; O 1.128 -1.852 0.734; C 0.087 -2.294 1.322; C 0.151 -3.577 2.103; O -0.997 -1.627 1.268; H 0.524 -3.340 3.112; H 0.858 -4.273 1.634; H -0.847 -4.023 2.196; O 0.211 1.678 1.545; C 1.248 2.131 0.958; C 1.931 3.365 1.480; O 1.684 1.550 -0.089; H 1.428 4.240 1.040; H 2.986 3.379 1.178; H 1.827 3.426 2.571; O -0.274 -0.493 -2.219; C -1.357 0.177 -2.268; C -2.142 0.246 -3.549; O -1.783 0.763 -1.220; H -1.463 0.226 -4.412; H -2.780 1.139 -3.564; H -2.785 -0.646 -3.600"}}, {"species": "Y(OAc)3⁺", "spin": "doublet", "⟨S²⟩_in_ωB97M-V": 0.76, "starts_relaxed": {"by the learned potential": 28, "by DFT": 3}, "in_ωB97X-D3(BJ)": {"parts": [{"part": "Y", "count": 1, "Hirshfeld_charge_e": 0.94, "Hirshfeld_spin": 0.0}, {"part": "OAc", "count": 1, "distances_Å": {"Y–O": [2.186, 2.287]}, "Hirshfeld_charge_e": -0.19, "Hirshfeld_spin": 0.0}, {"part": "OAc", "count": 1, "distances_Å": {"Y–O": [2.185, 2.246]}, "Hirshfeld_charge_e": -0.16, "Hirshfeld_spin": 0.0}, {"part": "OAc", "count": 1, "distances_Å": {"Y–O": [2.505, 2.573]}, "Hirshfeld_charge_e": 0.41, "Hirshfeld_spin": 1.0}], "angles_degrees": {"O–Y–O": [47, 59, 60, 79, 80, 100, 102, 103, 117, 118, 123, 133, 142, 176]}, "zero_point_energy_eV": 4.141, "atoms_Å": "Y 0.000 0.000 0.000; O 0.666 -1.918 0.812; C -0.503 -2.456 0.724; C -0.723 -3.848 1.216; O -1.448 -1.755 0.232; H -0.729 -3.818 2.318; H 0.115 -4.489 0.911; H -1.682 -4.243 0.861; O 0.030 1.702 1.369; C 1.047 2.232 0.776; C 1.645 3.497 1.293; O 1.532 1.625 -0.238; H 0.854 4.167 1.657; H 2.260 3.978 0.522; H 2.286 3.239 2.152; O -0.409 -0.598 -2.469; C -1.625 -0.240 -2.560; C -2.644 -0.741 -3.494; O -1.768 0.641 -1.655; H -2.169 -1.168 -4.387; H -3.344 0.066 -3.753; H -3.203 -1.534 -2.966"}}, {"species": "Y(OAc)3⁻", "spin": "doublet", "⟨S²⟩_in_ωB97M-V": 0.75, "starts_relaxed": {"by the learned potential": 28, "by DFT": 3}, "in_ωB97X-D3(BJ)": {"parts": [{"part": "Y", "count": 1, "Hirshfeld_charge_e": 0.25, "Hirshfeld_spin": 0.86}, {"part": "OAc", "count": 2, "distances_Å": {"Y–O": [2.335, 2.376]}, "Hirshfeld_charge_e": -0.43, "Hirshfeld_spin": 0.06}, {"part": "OAc", "count": 1, "distances_Å": {"Y–O": [2.347, 2.365]}, "Hirshfeld_charge_e": -0.4, "Hirshfeld_spin": 0.02}], "angles_degrees": {"O–Y–O": [56, 81, 83, 84, 92, 130, 138, 162]}, "zero_point_energy_eV": 4.174, "atoms_Å": "Y 0.000 0.000 0.000; O 1.020 -1.045 1.875; C 1.214 -2.098 1.202; C 1.848 -3.304 1.861; O 0.849 -2.175 -0.012; H 1.038 -3.949 2.237; H 2.474 -2.996 2.710; H 2.432 -3.878 1.128; O 0.779 1.921 1.099; C 1.888 1.866 0.492; C 2.917 2.947 0.751; O 2.144 0.941 -0.337; H 2.570 3.877 0.275; H 3.893 2.666 0.334; H 2.995 3.133 1.832; O -0.284 -0.421 -2.279; C -0.624 0.780 -2.515; C -1.011 1.174 -3.924; O -0.678 1.636 -1.586; H -0.437 0.590 -4.657; H -0.865 2.252 -4.078; H -2.080 0.942 -4.058"}}], "notes_on_the_results": {"doubts": ["In B2GP-PLYP-D3(BJ), Y(OAc)3⁺ at the neutral's structure slid away from the electronic state that it started in.", "In r²SCAN-D4 the adiabatic ionisation energy is above the vertical one, by up to 0.14 eV in electronic energy, which a method's own lowest structures and states couldn't give. These are single points on ωB97X-D3(BJ)'s, so at least one of the two values is poor there."]}, "run_times": ["ωB97X-D3(BJ) relaxations of a neutral species, with its vibrations, and its single points in four functionals and with spin–orbit coupling, and its ions at that structure, its Hartree–Fock orbitals and its dipole in small fields, in PySCF (22 atoms): 1,832 s on 16 vCPUs (AMD EPYC).", "search over the ions' shapes, conformers and spins, with the learned potential OrbMol-v2, 3 runs (7 to 22 atoms): 53 to 108 s each on 4 vCPUs (AMD EPYC).", "ωB97X-D3(BJ) relaxations of a cation, with its vibrations, and its single points in four functionals and with spin–orbit coupling, in PySCF (22 atoms): 3,783 s on 16 vCPUs (Intel Xeon).", "ωB97X-D3(BJ) relaxations of an anion, with its vibrations, and its single points in four functionals and with spin–orbit coupling, in PySCF (22 atoms): 2,967 s on 16 vCPUs (AMD EPYC).", "ωB97X-D3(BJ) relaxations of a neutral species, with its vibrations, and its single points in four functionals and with spin–orbit coupling, and its ions at that structure, its Hartree–Fock orbitals and its dipole in small fields, in PySCF (15 atoms): 1,195 s on 8 vCPUs (AMD EPYC).", "ωB97X-D3(BJ) relaxations of a cation, with its vibrations, and its single points in four functionals and with spin–orbit coupling, in PySCF (15 atoms): 988 s on 8 vCPUs (AMD EPYC).", "ωB97X-D3(BJ) relaxations of an anion, with its vibrations, and its single points in four functionals and with spin–orbit coupling, in PySCF (15 atoms): 1,771 s on 8 vCPUs (AMD EPYC).", "ωB97X-D3(BJ) relaxations of a neutral species, with its vibrations, and its single points in four functionals and with spin–orbit coupling, and its ions at that structure, its Hartree–Fock orbitals and its dipole in small fields, in PySCF (7 atoms): 346 s on 4 vCPUs (AMD EPYC).", "ωB97X-D3(BJ) relaxations of a cation, with its vibrations, and its single points in four functionals and with spin–orbit coupling, in PySCF (7 atoms): 206 s on 4 vCPUs (AMD EPYC).", "ωB97X-D3(BJ) relaxations of an anion, with its vibrations, and its single points in four functionals and with spin–orbit coupling, in PySCF (7 atoms): 265 s on 4 vCPUs (AMD EPYC)."]}